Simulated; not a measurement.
{"material": "amorphous SiO₂/largely crystalline HfO₂ with an oxide layer of 75% Y and 25% Mo", "family": "dipole layers between amorphous silica and largely crystalline hafnia", "design": {"dopant": "Y", "codopant": "Mo", "share": 25}, "added_cations_1e14_per_cm2": {"Mo": 1.81, "Y": 5.44}, "method": "Learned potentials made this structure. NEP89 quenched the two films, and PET-MAD relaxed them, and then, with every mass set to 25 u, melted the middle of the stack at 5000 K, held it at 3200 K for 4.5 ps, cooled it to 1400 K in 9 ps and then to 100 K, and relaxed it. r²SCAN at 500 eV (PAW, Γ point, dipole correction) then relaxed it for up to 12 steps, towards 0.12 eV/Å. Atoms tagged 0 stayed where the potentials put them, and those tagged 2 moved as one body. The undoped stacks' and crystalline oxides' values were calculated beforehand in the DFT code, with the same PAW files. A threshold shift is the vacuum step of a blank, which is the same stack with a layer of HfO₂, less this stack's.", "check_against_measurements": "This method missed its check: for six elements, differences between mean shifts were 0.32 V off, where 0.25 was allowed and predicting no change gives 0.44. That supports a large change's direction, and not its size. The other quantities are unchecked. No measured shift was compared for Mo. Measured with Y alone, in other stacks: −0.14 V for 0.1 nm of its oxide, and −0.22 V for 0.7 nm (Zheng et al., IEEE Transactions on Electron Devices, 2022).", "limits": "There is no silicon channel, gate metal or fixed charge, and the layer was put at the interface by hand. The potentials have no explicit long-range electrostatics. PET-MAD's energies favour large dipoles more than r²SCAN's do, so it probably exaggerates differences between layers. The slab's free faces can set its gap. The melt's height is fixed by an assumed volume for each oxide, which the added thickness mostly repeats.", "note": "This is one small glass. Its step scatters from glass to glass by 0.6 to 1.2 V, depending on the layer, so only the mean of many is a prediction. A state's shares are as the DFT code divides it among the atoms, and another division would give other shares.", "zero_of_the_shifts": "The blank only adds HfO₂ to HfO₂, which should shift nothing, yet its vacuum step lies 0.26 ± 0.05 V from that of the stack with no layer, for an unknown cause. So the zero of these shifts is unsure by about that much, and those from the blank were mostly more negative than the measured ones.", "threshold_shift_of_all_cells_V": {"mean": -0.419, "standard_error": 0.08, "cells": 128, "mean_from_the_stack_with_no_layer": -0.154}, "r2SCAN": {"vacuum_step_hafnia_less_silica_eV": -0.786, "slab_gap_eV": 1.178, "highest_filled_state_shares": {"O": 0.95, "Si": 0.0, "Hf": 0.05, "Y": 0.0, "Mo": 0.0}, "lowest_empty_state_shares": {"O": 0.39, "Si": 0.01, "Hf": 0.02, "Y": 0.01, "Mo": 0.58}, "threshold_shift_V": -0.784, "largest_force_left_eV_per_angstrom": 0.065, "dopants": {"Mo": {"effective_coordination_number": 4.41, "oxygen_bond_angstrom": 1.828, "share_of_its_oxygens_on_Si": 0.4, "share_of_its_oxygens_on_Hf": 0.4}, "Y": {"effective_coordination_number": 5.45, "oxygen_bond_angstrom": 2.257, "share_of_its_oxygens_on_Si": 0.38, "share_of_its_oxygens_on_Hf": 0.58}}, "Si_O_Si_bridges": 42, "oxygens_on_one_Si": 12, "O_O_bonds": 0}, "structure_from_the_learned_potentials": {"cell_angstrom": [10.5, 10.5, 30.0], "elements": "O Si Si O O Si Si O O Si O O O O O O Si Si O O O O O Si O O O O O Si O O Si Si Si O O O O O Si O Si O O Si O Si O O O O O O Si Si Si O Si O Si O O O O O Si Si Si O O O O O O O Hf O O Hf Hf O Hf O Hf O O Hf O O O Hf O O Hf O Hf O O Hf O O O O Hf O O O Hf Hf O O O Hf O Hf O Hf O O O Hf O Hf O Hf O O O Hf O O Hf O O Hf O Hf O O O Hf O O Y O Y O O O O O O Y O Mo Mo O O O O O O Y Y Y O", "tags": "01110110100100100000110011110000010110001101001101000110001101001101100012212112121121211212222111121122221221122221211121122112121112212211212211111111111111111111111", "positions_angstrom": [[3.617, 1.126, 7.617], [6.208, 3.816, 13.577], [6.66, 1.619, 11.345], [7.978, 1.062, 10.555], [2.63, 7.328, 5.79], [7.162, 6.273, 11.87], [1.328, 1.219, 11.036], [6.095, 4.151, 6.027], [0.505, 5.014, 17.884], [1.507, 3.139, 6.413], [9.418, 0.23, 6.244], [2.028, 8.188, 10.265], [2.141, 4.634, 6.174], [0.182, 6.115, 6.236], [5.958, 2.685, 10.353], [10.441, 2.784, 6.081], [6.279, 2.517, 6.217], [1.749, 6.162, 6.566], [7.219, 9.412, 7.096], [8.988, 1.961, 8.167], [5.15, 8.995, 13.965], [6.774, 3.578, 15.075], [2.459, 2.173, 5.516], [8.832, 9.543, 7.197], [7.002, 5.21, 13.124], [4.706, 8.495, 11.345], [0.426, 5.608, 11.199], [0.969, 10.193, 11.424], [9.32, 8.074, 6.8], [2.61, 7.685, 8.886], [4.846, 8.746, 6.557], [6.202, 2.205, 7.816], [6.778, 5.261, 7.018], [8.311, 8.047, 13.802], [9.443, 6.507, 7.172], [10.49, 1.571, 10.182], [5.808, 0.328, 11.869], [1.699, 2.822, 8.008], [9.465, 6.393, 8.804], [7.808, 2.2, 5.766], [0.893, 8.596, 11.337], [5.853, 6.265, 10.936], [3.26, 8.761, 6.333], [1.188, 7.959, 12.788], [5.09, 1.649, 5.501], [9.194, 1.832, 6.542], [1.503, 2.016, 12.48], [4.765, 9.709, 12.403], [9.324, 9.931, 8.695], [8.402, 5.803, 11.012], [3.969, 6.852, 9.199], [2.619, 8.9, 7.811], [6.53, 4.688, 8.517], [7.239, 7.721, 15.027], [3.46, 4.95, 14.537], [3.077, 2.262, 8.644], [6.088, 8.315, 7.463], [6.265, 6.781, 6.973], [9.783, 6.417, 10.403], [6.743, 2.558, 12.698], [3.602, 1.123, 5.986], [3.306, 10.147, 12.793], [8.343, 5.433, 6.673], [1.749, 6.509, 8.174], [9.323, 6.8, 14.02], [9.968, 8.005, 10.817], [5.746, 3.326, 8.894], [9.191, 0.952, 9.429], [5.127, 7.484, 10.162], [5.972, 8.356, 9.096], [3.092, 10.142, 5.483], [4.138, 3.494, 8.744], [4.664, 4.307, 13.605], [0.336, 7.937, 22.493], [0.384, 9.689, 24.448], [0.86, 8.464, 15.658], [1.75, 9.687, 22.973], [8.906, 9.516, 14.021], [8.317, 3.247, 17.57], [6.999, 2.68, 22.992], [3.233, 2.356, 18.053], [5.588, 0.935, 22.503], [10.071, 10.111, 15.522], [6.54, 9.909, 16.515], [9.591, 4.431, 24.084], [3.743, 1.774, 14.385], [8.443, 9.684, 24.513], [0.889, 0.995, 20.159], [9.164, 4.463, 19.907], [8.11, 4.43, 22.705], [4.528, 9.744, 19.711], [6.999, 6.181, 22.991], [3.186, 9.685, 24.508], [8.445, 6.184, 24.513], [1.75, 2.686, 22.97], [1.52, 9.658, 20.815], [4.347, 5.567, 17.923], [0.184, 2.548, 18.761], [4.185, 1.974, 19.729], [7.002, 9.682, 22.987], [2.18, 0.536, 18.511], [6.797, 6.367, 20.867], [5.629, 2.68, 24.464], [5.584, 4.43, 22.505], [1.749, 6.187, 22.973], [2.865, 7.937, 22.689], [9.466, 1.475, 16.006], [8.114, 7.932, 22.7], [9.589, 7.933, 24.083], [8.52, 2.478, 19.44], [4.788, 2.108, 17.005], [5.585, 7.926, 22.505], [8.444, 2.68, 24.517], [9.591, 0.934, 24.082], [5.63, 6.179, 24.464], [7.777, 5.935, 19.129], [0.334, 4.436, 22.492], [5.602, 7.976, 20.344], [6.81, 9.653, 20.829], [1.505, 8.108, 18.587], [0.386, 2.686, 24.449], [10.304, 3.269, 16.738], [7.051, 2.512, 20.824], [4.332, 4.434, 24.086], [5.628, 9.683, 24.454], [0.766, 4.395, 19.786], [8.515, 6.254, 17.267], [2.868, 0.935, 22.687], [6.821, 7.834, 18.796], [4.332, 7.933, 24.086], [1.443, 6.111, 20.733], [5.336, 7.064, 16.504], [0.631, 7.864, 20.419], [2.863, 4.439, 22.689], [0.385, 6.184, 24.45], [3.165, 9.2, 18.365], [0.338, 0.94, 22.491], [4.334, 0.933, 24.084], [6.127, 5.01, 18.424], [3.857, 9.16, 16.432], [8.116, 0.933, 22.697], [5.702, 0.998, 20.36], [3.187, 2.686, 24.5], [3.187, 6.187, 24.505], [10.471, 7.214, 17.229], [9.433, 7.566, 19.514], [0.724, 5.798, 13.315], [2.63, 1.582, 10.089], [7.417, 7.774, 12.467], [2.883, 6.419, 14.146], [1.702, 2.512, 16.169], [9.451, 0.647, 19.91], [4.073, 7.284, 19.026], [6.855, 1.873, 16.566], [9.984, 4.52, 15.232], [2.102, 2.034, 14.31], [5.65, 8.611, 15.738], [1.336, 0.381, 14.649], [7.069, 1.07, 18.699], [2.989, 4.272, 18.696], [9.386, 9.249, 17.158], [3.836, 4.892, 16.097], [2.137, 4.031, 14.079], [2.552, 8.738, 14.326], [8.154, 9.536, 18.884], [8.014, 5.448, 15.386], [1.557, 2.743, 20.822]]}, "structure_after_r2SCAN": {"cell_angstrom": [10.5, 10.5, 30.0], "elements": "O Si Si O O Si Si O O Si O O O O O O Si Si O O O O O Si O O O O O Si O O Si Si Si O O O O O Si O Si O O Si O Si O O O O O O Si Si Si O Si O Si O O O O O Si Si Si O O O O O O O Hf O O Hf Hf O Hf O Hf O O Hf O O O Hf O O Hf O Hf O O Hf O O O O Hf O O O Hf Hf O O O Hf O Hf O Hf O O O Hf O Hf O Hf O O O Hf O O Hf O O Hf O Hf O O O Hf O O Y O Y O O O O O O Y O Mo Mo O O O O O O Y Y Y O", "tags": "01110110100100100000110011110000010110001101001101000110001101001101100012212112121121211212222111121122221221122221211121122112121112212211212211111111111111111111111", "positions_angstrom": [[3.617, 1.126, 7.617], [6.333, 3.785, 13.469], [6.723, 1.604, 11.284], [8.044, 1.062, 10.529], [2.63, 7.328, 5.79], [7.256, 6.214, 11.748], [1.36, 1.186, 11.004], [6.095, 4.151, 6.027], [0.775, 4.998, 17.596], [1.507, 3.139, 6.413], [9.418, 0.23, 6.244], [2.047, 8.255, 10.231], [2.141, 4.634, 6.174], [0.182, 6.115, 6.236], [5.999, 2.704, 10.35], [10.441, 2.784, 6.081], [6.279, 2.517, 6.217], [1.749, 6.162, 6.566], [7.219, 9.412, 7.096], [8.988, 1.961, 8.167], [5.31, 9.05, 13.829], [6.909, 3.592, 14.96], [2.459, 2.173, 5.516], [8.832, 9.543, 7.197], [7.111, 5.176, 13.012], [4.758, 8.394, 11.348], [0.573, 5.58, 11.074], [0.941, 10.187, 11.45], [9.32, 8.074, 6.8], [2.61, 7.685, 8.886], [4.846, 8.746, 6.557], [6.202, 2.205, 7.816], [6.778, 5.261, 7.018], [8.456, 8.008, 13.59], [9.443, 6.507, 7.172], [10.545, 1.552, 10.131], [5.872, 0.294, 11.718], [1.699, 2.822, 8.008], [9.465, 6.393, 8.804], [7.808, 2.2, 5.766], [0.92, 8.588, 11.323], [5.942, 6.196, 10.822], [3.26, 8.761, 6.333], [1.314, 7.907, 12.714], [5.09, 1.649, 5.501], [9.194, 1.832, 6.542], [1.536, 2.012, 12.42], [4.848, 9.695, 12.287], [9.324, 9.931, 8.695], [8.524, 5.685, 10.973], [3.969, 6.852, 9.199], [2.619, 8.9, 7.811], [6.53, 4.688, 8.517], [7.392, 7.699, 14.827], [3.633, 4.912, 14.383], [3.077, 2.262, 8.644], [6.088, 8.315, 7.463], [6.265, 6.781, 6.973], [9.871, 6.368, 10.369], [6.865, 2.483, 12.659], [3.602, 1.123, 5.986], [3.387, 10.14, 12.643], [8.343, 5.433, 6.673], [1.749, 6.509, 8.174], [9.454, 6.756, 13.802], [10.007, 7.954, 10.823], [5.746, 3.326, 8.894], [9.232, 0.947, 9.407], [5.162, 7.432, 10.133], [5.972, 8.356, 9.096], [3.092, 10.142, 5.483], [4.138, 3.494, 8.744], [4.801, 4.268, 13.42], [0.697, 7.942, 22.186], [0.746, 9.693, 24.141], [1.03, 8.391, 15.393], [2.112, 9.691, 22.666], [9.068, 9.474, 13.778], [8.599, 3.234, 17.28], [7.36, 2.685, 22.685], [3.528, 2.345, 17.829], [5.949, 0.94, 22.196], [10.283, 10.073, 15.25], [6.771, 9.887, 16.325], [9.952, 4.436, 23.777], [3.974, 1.77, 14.133], [8.804, 9.689, 24.206], [1.175, 0.981, 19.902], [9.463, 4.453, 19.611], [8.472, 4.434, 22.398], [4.857, 9.765, 19.445], [7.36, 6.186, 22.684], [3.547, 9.69, 24.201], [8.806, 6.189, 24.206], [2.111, 2.69, 22.664], [1.874, 9.637, 20.489], [4.603, 5.569, 17.733], [0.458, 2.536, 18.496], [4.513, 1.995, 19.485], [7.364, 9.687, 22.68], [2.473, 0.558, 18.261], [7.113, 6.377, 20.582], [5.99, 2.685, 24.157], [5.945, 4.434, 22.198], [2.11, 6.192, 22.666], [3.226, 7.942, 22.382], [9.75, 1.461, 15.708], [8.475, 7.937, 22.393], [9.95, 7.938, 23.776], [8.835, 2.468, 19.151], [5.046, 1.998, 16.757], [5.946, 7.93, 22.198], [8.805, 2.684, 24.21], [9.952, 0.938, 23.775], [5.991, 6.183, 24.157], [8.057, 5.907, 18.873], [0.695, 4.44, 22.185], [5.905, 7.989, 20.072], [7.139, 9.652, 20.534], [1.777, 8.087, 18.293], [0.748, 2.691, 24.142], [10.567, 3.263, 16.492], [7.388, 2.512, 20.533], [4.693, 4.439, 23.779], [5.99, 9.687, 24.147], [1.099, 4.385, 19.513], [8.766, 6.246, 17.015], [3.229, 0.939, 22.38], [7.099, 7.821, 18.514], [4.694, 7.938, 23.779], [1.747, 6.119, 20.425], [5.508, 7.054, 16.326], [0.915, 7.854, 20.122], [3.225, 4.443, 22.382], [0.746, 6.189, 24.143], [3.42, 9.216, 18.183], [0.7, 0.945, 22.184], [4.695, 0.938, 23.777], [6.385, 4.989, 18.172], [4.069, 9.158, 16.26], [8.477, 0.937, 22.39], [6.03, 1.003, 20.077], [3.548, 2.69, 24.193], [3.548, 6.192, 24.198], [10.715, 7.181, 16.983], [9.712, 7.546, 19.235], [0.887, 5.732, 13.195], [2.665, 1.541, 10.068], [7.511, 7.731, 12.289], [3.082, 6.385, 13.995], [1.985, 2.497, 15.996], [9.752, 0.617, 19.621], [4.337, 7.287, 18.828], [7.117, 1.825, 16.32], [10.195, 4.492, 14.97], [2.322, 1.985, 14.164], [5.849, 8.598, 15.567], [1.624, 0.322, 14.572], [7.379, 1.07, 18.422], [3.228, 4.269, 18.494], [9.63, 9.242, 16.884], [4.054, 4.834, 15.929], [2.319, 3.994, 13.939], [2.752, 8.674, 14.176], [8.431, 9.52, 18.614], [8.219, 5.4, 15.195], [1.879, 2.731, 20.517]]}, "run_times": ["melt and quench of 2 cells with the learned potential PET-MAD, 64 runs (167 atoms): 3,238 to 5,527 s each on 4 vCPUs (AMD EPYC, Intel Xeon).", "r²SCAN relaxation, 128 runs (167 atoms): 131 to 953 s each on 16 vCPUs (AMD EPYC, Intel Xeon).", "HSE06 single point, 4 runs (167 atoms): 482 to 805 s each on 16 vCPUs (AMD EPYC, Intel Xeon)."]}